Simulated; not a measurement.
{"property": "capture of carriers at a defect's level", "host": "α-quartz SiO₂", "formula": "SiO2", "space_group": "P3_221", "defect": "an interstitial F next to an interstitial F", "symbol": "F_i–F_i", "level": "(-1/-2)", "series": ["Capture at the levels of F_i–F_i in α-quartz SiO₂", "Capture at the (-1/-2) level of F_i in α-quartz SiO₂, alone and with a neighbouring defect"], "method": "Every value is calculated by DFT, and not measured, in our plane-wave PAW DFT code. Each is under its method's name: the screened hybrid HSE06; DD-r²SCAN, which is r²SCAN with a share of 1/ε∞ = 0.417 of unscreened exact exchange; the middle-range hybrid HISS; or plain r²SCAN, whose gap is too narrow. The cell has 144 sites, on r²SCAN's lattice, with one mean-value k-point and smooth cutoffs centred on 510 eV (HSE06 and HISS) and 570 eV (DD-r²SCAN and r²SCAN). Each charge's start came from a search of many sites, shapes and spins in r²SCAN and HSE06, on an earlier build. HSE06 relaxed those starts. To find two states that a downhill path joins, one charge's structure is then given the other charge and relaxed. Each method relaxed both states at those spins, and followed each along the line through the minima, with closed shells kept unpolarised. Lower electronic states were searched for at both minima's structures, and not at the other points. The points take a looser SCF tolerance than the default, which moved a test's energy by under 0.2 meV. Where the carrier leaves its orbital on the defect, the difference of the two curves is extended as a straight line. Levels have Kumagai and Oba's correction (Phys. Rev. B 89, 195205), and count from that method's own band edges. The ions beyond the cell are added, as a second vibration that a point charge displaces, to the relaxation energies, Huang–Rhys factors, light, barriers and cross-sections. Cross-sections follow Alkauskas, Yan and Van de Walle (Phys. Rev. B 90, 075202), on each method's anharmonic curves. All take HSE06's electron–phonon coupling with the bands within 26 meV of the edge, uncorrected for the cell's charge, and a point charge's Sommerfeld factor at HSE06's harmonic mean mass. That analysis is by our own code. There is no spin–orbit coupling, dispersion term, vibrational entropy or narrowing of the gap by vibrations.", "lab_check": {"result": "This kind missed most of the marks that were set before it was compared with measurements. Only its levels passed. The figures are HSE06's, mostly for Si, Ge and GaN, and no gate oxide or silicon nitride was checked.", "levels": "Passed in HSE06 and DD-r²SCAN, and missed in the other two. 55 of 57 were found, and missed by 0.13 eV on average (10% of the gap), and by up to 0.67. DD-r²SCAN's missed by 0.13, HISS's by 0.18 and r²SCAN's by 0.28. Differences within a host missed by 0.14 eV, which is 90% of their mean size, though those over 0.2 eV had the right sign in 93% of pairs. The only three in oxides (Ga₂O₃ and ZnO) were all about 0.4 eV too shallow (34 to 71% of their depth). HSE06's gaps of GaN and AlN are 8% too narrow, and the other hybrids' 5 to 16% too wide. Oxides' gaps may be further off.", "relaxation_energies": "Missed. 20 were too large by 0.17 eV on average (53% of the measured mean), as an offset and not a factor, and the other hybrids' were larger still. In GaN about 0.07 eV of that comes from how the measured ones are defined. Changes within a host were good to 28%, and those over 0.1 eV had the right sign in 96% of pairs. Ten phonon energies were 37% too low, largely as they leave out the ions beyond the cell.", "light": "Missed. All 16 energies were too low, by 0.45 eV on average (17%; DD-r²SCAN's missed by 12% and HISS's by 11%) and by up to 1.3 in ZnO, though changes over 0.2 eV within a host all had the right sign. Ten widths in GaN were within 11% on average, but their order was unreliable.", "cross_sections": "Missed badly. 30 of 44 got a value. The 16 that release under three times their relaxation energy were off by a median factor of 10, and by up to 10⁵. The other 14 were off by a median factor of about 6,000, and by up to 10¹⁰ or more, nearly all too low, as were all 7 at attractive centres.", "barriers": "Missed. The cross-sections' own had a value for only 11, which missed by 0.02 eV on average, or as much as their size. Of the 16 classical barriers on the curves, 8 were under 0.1 eV, and the rest were 0.12 to 2.3 eV. So a high barrier or a small cross-section here doesn't show that the real capture is slow."}, "known_error": "A random sample, of 69 levels of 25 defects, was repeated in HSE06 in a cell about twice as large, at one k-point. In gaps over 2 eV the levels moved by 0.3% of the gap on average, the relaxation energies by 1.5% of their mean and the barriers by 5% of theirs. In narrower gaps those were 1.3%, 7% and 27%, the last mostly in a few cases. Cross-sections typically moved under twofold, but at worst by over 10⁵ (in Ge). By the later, fuller set of those repeats, about one in nine distances between the minima, and one in seven Huang–Rhys factors, moved by 10% or more. Searching 26 crossings in all coordinates changed their barriers by about 20% of their mean, and lowered 5 by over 0.1 eV. In a small cell, VASP's HSE06 repeated 172 sums of the two relaxation energies to 0.3% of their mean in the wider gaps, and to 0.5% in the narrower. In one more it ended in another electronic state, and was 55% higher. A barrier that rests on an extended curve is rough. Searching 61 defects again, with three times the random moves, found a lower state at 7 of their 183 stable charges (4%).", "definitions": "Q is the mass-weighted distance along the straight line from the higher charge's minimum (x = 0) to the lower's (x = 1). A charge's relaxation energy is its energy at the other's structure above its own minimum. Its phonon energy is from the cell's curvature along Q about that minimum, and its Huang–Rhys factor counts the phonons in its relaxation. A barrier on the curves is the least classical energy at which the two states meet, with the carrier at its band's edge. Tunnelling or a crossing off the line can make a real activation energy far lower, and a repulsive centre's field adds to it. Marcus's is (released − λ)²/4λ, for the mean relaxation energy λ, where the two are within twofold. A capture is inverted if it releases more than the final charge's relaxation energy. Light's energies are vertical ones, between the level and that band's edge. They're given where they lie in the gap and both charges keep the carrier on the defect, and don't show that it glows. A width is at half height, for a Gaussian. It takes one vibration along the line for all those in the cell, and so is narrower than they would give wherever soft and stiff ones both take part. A cross-section is for direct capture by many phonons alone, into one final structure, and is the coefficient over √(3kT/m), with the density-of-states mass. It leaves out capture through excited or hydrogen-like states, other vibrations, Auger capture and light, so a real one can be far larger. The carrier is taken to be in its band, though many oxides trap holes by themselves. A host's atom between the sites, with an empty site beside it, has sometimes just swung aside by about 1 Å, with its bonds whole. A small v is a vacancy.", "notes_with_values_in_HSE06_unless_they_name_another_method": ["Some of these results are doubtful; see the notes after them."], "band_gap_eV": {"HSE06": 7.82, "DD-r²SCAN": 10.58, "HISS": 8.97, "r²SCAN": 6.61}, "level_above_valence_band_eV": {"HSE06": 3.05, "DD-r²SCAN": 4.85, "HISS": 3.66, "r²SCAN": 2.37}, "distance_between_the_minima_u½Å": {"HSE06": 3.03, "DD-r²SCAN": 2.73, "HISS": 2.7, "r²SCAN": 2.55}, "longest_move_of_an_atom_Å": {"HSE06": 0.31, "DD-r²SCAN": 0.21, "HISS": 0.2, "r²SCAN": 0.26}, "part_of_each_relaxation_energy_from_ions_beyond_the_cell_eV": 0.33, "states": [{"charge": -1, "net_spin_μB": 1, "structure_in_HSE06": "One F lies between the sites, with 1 Si at 1.70 Å. One F lies between the sites, with 1 Si at 1.65 Å. Those two atoms are 2.38 Å apart.", "relaxation_energy_eV": {"HSE06": 0.96, "DD-r²SCAN": 1.65, "HISS": 1.43, "r²SCAN": 0.65}, "phonon_energy_meV": {"HSE06": 29, "DD-r²SCAN": 37, "HISS": 37, "r²SCAN": 26}, "Huang_Rhys_factor": {"HSE06": 25.0, "DD-r²SCAN": 38.0, "HISS": 32.0, "r²SCAN": 15.0}}, {"charge": -2, "net_spin_μB": 0, "structure_in_HSE06": "One F lies between the sites, with 1 Si at 1.71 Å. One F lies between the sites, with 1 Si at 1.71 Å. Those two atoms are 2.39 Å apart.", "relaxation_energy_eV": {"HSE06": 1.51, "DD-r²SCAN": 1.95, "HISS": 1.89, "r²SCAN": 1.13}, "phonon_energy_meV": {"HSE06": 33, "DD-r²SCAN": 49, "HISS": 48, "r²SCAN": 32}, "Huang_Rhys_factor": {"HSE06": 38.0, "DD-r²SCAN": 36.0, "HISS": 35.0, "r²SCAN": 27.0}}], "electron_capture": {"reaction": "F_i–F_i(-1) + e⁻ → F_i–F_i(-2)", "centre": "repulsive", "energy_released_eV": {"HSE06": 4.78, "DD-r²SCAN": 5.73, "HISS": 5.31, "r²SCAN": 4.24}, "Marcus's_barrier_eV": {"HSE06": "over 2.5", "DD-r²SCAN": 2.15, "HISS": 2.02, "r²SCAN": "over 2.5"}, "emitted_light_eV": {"HSE06": 3.27, "DD-r²SCAN": 3.78, "HISS": 3.43, "r²SCAN": 3.11}, "its_width_at_0_K_eV": {"HSE06": 0.68, "DD-r²SCAN": 0.75, "HISS": 0.75, "r²SCAN": 0.63}, "absorbed_light_that_frees_the_carrier_eV": {"HSE06": 5.74, "DD-r²SCAN": 7.38, "HISS": 6.74, "r²SCAN": 4.88}, "doubts_on_the_cross_section": "In HSE06 the capture releases over three times its relaxation energy, where one vibration gives far too little, and other routes usually take over. A point charge overstates the repulsion of so heavy or weakly screened a carrier.", "direct_multiphonon_cross_section_at_300_K_cm²": {"HSE06": "under 1e-24", "DD-r²SCAN": "under 1e-24", "HISS": "under 1e-24", "r²SCAN": "under 1e-24"}, "in_HSE06": {"coupling_eV_per_u½Å": 0.017, "coupling_taken_at": "F_i–F_i(-2)", "Sommerfeld_factor_at_300_K": 3.5e-05}}, "hole_capture": {"reaction": "F_i–F_i(-2) + h⁺ → F_i–F_i(-1)", "centre": "attractive", "energy_released_eV": {"HSE06": 3.05, "DD-r²SCAN": 4.85, "HISS": 3.66, "r²SCAN": 2.37}, "barrier_rests_on_an_extended_curve_in": "DD-r²SCAN and HISS", "barrier_on_the_curves_eV": {"HSE06": "not found, as the level stops moving", "DD-r²SCAN": "2.1 to over 2.5, by where the extension begins"}, "Marcus's_barrier_eV": {"HSE06": 0.66, "DD-r²SCAN": 1.29, "HISS": 0.6, "r²SCAN": 0.62}, "emitted_light_eV": {"HSE06": 2.08, "DD-r²SCAN": 3.2, "HISS": 2.23, "r²SCAN": 1.72}, "its_width_at_0_K_eV": {"HSE06": 0.51, "r²SCAN": 0.51}, "absorbed_light_that_frees_the_carrier_eV": {"HSE06": 4.55, "DD-r²SCAN": 6.8, "HISS": 5.55, "r²SCAN": 3.5}, "doubts_on_the_cross_section": "An attractive centre often captures much faster through its hydrogen-like states.", "direct_multiphonon_cross_section_at_300_K_cm²": {"HISS": 3.6e-19, "r²SCAN": 2.7e-19}, "in_HSE06": {"coupling_eV_per_u½Å": 0.021, "coupling_taken_at": "F_i–F_i(-1)", "Sommerfeld_factor_at_300_K": 130.0}}, "agreement_between_methods": {"the_level_lies": {"in the gap's lower half": "HSE06, DD-r²SCAN, HISS and r²SCAN"}, "the_lower_barrier_on_the_curves_is": {"the hole's": "HISS", "the electron's": "r²SCAN"}, "the_electron's_capture_is": {"inverted": "HSE06, DD-r²SCAN, HISS and r²SCAN"}, "the_hole's_capture_is": {"inverted": "HSE06, DD-r²SCAN, HISS and r²SCAN"}, "range_of_λ_among_the_hybrids_as_percent_of_its_mean": 36}, "atoms_in_HSE06": {"orbital_that_takes_the_carrier": "By Löwdin's projections at x = 0.5 and one k-point, which can make like atoms differ, it has 48% on O4 (mostly p) and 31% on O1 (mostly p), and 1% on the half of the atoms that is furthest from the defect.", "bonds_and_near_distances_that_change_most_Å_from_-1_to_-2": ["O1–O4 2.26 → 2.52", "Si1–O4 1.862 → 1.763", "Si3–O4 1.659 → 1.565", "Si1–F2 1.647 → 1.710", "Si2–O1 1.620 → 1.565", "Si1–O2 1.684 → 1.738", "O3–Si1 1.731 → 1.766"], "columns": "atom | place at x = 0, in Å from the defect's middle | move to x = 1, in Å | moments at x = 0 and 1, in μB | Bader charges likewise", "nearest_atoms": ["F1 | 0.86 -0.46 0.67 | 0.02 -0.04 -0.01 | 0.00 0.00 | -0.89 -0.89", "F2 | -0.86 0.46 -0.67 | -0.08 0.09 0.20 | 0.01 0.00 | -0.88 -0.89", "Si1 | 0.46 1.08 0.08 | 0.11 0.01 0.02 | 0.01 0.00 | 3.38 3.38", "O1 | 1.51 0.70 -1.26 | -0.25 -0.07 -0.17 | 0.31 0.00 | -1.39 -1.65", "O2 | -0.24 1.43 1.57 | 0.06 0.01 0.06 | 0.01 0.00 | -1.65 -1.65", "O3 | 0.19 2.66 -0.56 | 0.04 0.05 0.05 | 0.01 0.00 | -1.65 -1.65", "O4 | 2.12 1.65 0.70 | 0.01 -0.03 0.02 | 0.56 0.00 | -1.16 -1.65", "Si2 | 2.04 -0.74 -1.79 | -0.12 0.01 -0.04 | 0.02 0.00 | 3.33 3.33", "Si3 | 3.17 1.11 1.87 | -0.06 0.06 -0.01 | 0.03 0.00 | 3.33 3.33", "O5 | 4.60 0.85 1.19 | 0.03 0.09 0.11 | 0.01 0.00 | -1.67 -1.68"]}, "curves_in_HSE06": {"columns": "x | Q in u½Å | the cell's energy in eV above its own minimum, of F_i–F_i(-1) | of F_i–F_i(-2). Brackets mark a point that the curve leaves out, as one charge's electrons are changing their state there or before it, and a dash one that wasn't obtained.", "points": ["-1.59 | -4.83 | 2.603 | 7.799", "-1.18 | -3.58 | 1.407 | 5.548", "-0.79 | -2.39 | 0.610 | 3.730", "-0.40 | -1.21 | 0.153 | 2.290", "0.00 | 0.00 | 0.000 | 1.173", "0.25 | 0.76 | 0.055 | 0.662", "0.50 | 1.52 | 0.212 | 0.296", "0.75 | 2.28 | 0.427 | 0.074", "1.00 | 3.03 | 0.632 | 0.000", "1.34 | 4.07 | 0.991 | 0.143", "1.70 | 5.16 | 1.598 | 0.604", "2.06 | 6.26 | (2.509) | 1.403", "2.44 | 7.41 | (3.792) | 2.601"]}, "host_crystal": {"primitive_cell_Å": ["4.9192 0.0000 0.0000", "-2.4596 4.2602 0.0000", "0.0000 0.0000 5.4160"], "supercell_matrix": [[-2, 1, 0], [-2, -3, 0], [2, 1, 2]], "nearest_image_Å": 13, "means_over_directions_in_r²SCAN": {"optical_permittivity": 2.4, "static_permittivity": 4.5, "mean_longitudinal_optical_phonon_meV": 124}, "masses_of_one_band_and_valley_in_HSE06": {"electron": {"density_of_states": 0.49, "harmonic_mean": 0.49}, "hole": {"density_of_states": 4.2, "harmonic_mean": 3.0}}}, "notes_on_the_results": {"notes_with_values_in_HSE06_unless_they_name_another_method": ["F_i–F_i(-1) is never the lowest charge (a negative U), by at least 0.31 eV: 0 and -2 are equal at 3.36 eV from the valence band's edge.", "In the search for starts this pair at -2 lay above its separated parts at every Fermi level, so there it isn't bound, and would last only while they can't move.", "In HSE06 the level stops moving along the line before it reaches the valence band. An excited state, which an extended curve may follow, or other motions could still take it there, so this doesn't show that holes are captured slowly.", "In HSE06 the carrier moves to other atoms on the way to the valence band, and the curves follow it. Its first orbital might still reach the band.", "In DD-r²SCAN the range of the hole's barrier includes an extension from a point at which two orbitals seem to mix, which tends to be too high.", "In DD-r²SCAN and HISS the carrier changes its orbital on the defect between the minima. The curves keep to one orbital, so barriers beyond that change are less sure.", "A level that involves a strongly relaxed state can depend on the cell. "]}, "run_times": ["HSE06 relaxation and search for lower electronic states in our DFT code, 3 runs (146 atoms): 21 to 24 s each on one H100.", "HSE06 in our DFT code: both charges' relaxations, the points of both curves, and the searches for lower electronic states (146 atoms): 128 s on one H100.", "HSE06 relaxation of the perfect supercell, and band edges in the primitive cell, in our DFT code (144 atoms): 15 s on one H200.", "HSE06 electron–phonon couplings with the band edges in our DFT code (146 atoms): 123 s on one H100.", "DD-r²SCAN in our DFT code: both charges' relaxations, the points of both curves, and the searches for lower electronic states (146 atoms): 244 s on one H100.", "DD-r²SCAN relaxation of the perfect supercell, and band edges in the primitive cell, in our DFT code (144 atoms): 16 s on one H200.", "HISS in our DFT code: both charges' relaxations, the points of both curves, and the searches for lower electronic states (146 atoms): 225 s on one H100.", "HISS relaxation of the perfect supercell, and band edges in the primitive cell, in our DFT code (144 atoms): 24 s on one H200.", "r²SCAN in our DFT code: both charges' relaxations, the points of both curves, and the searches for lower electronic states (146 atoms): 693 s on 32 vCPUs (AMD EPYC 9755).", "r²SCAN relaxation of the perfect supercell, and band edges in the primitive cell, in our DFT code (144 atoms): 10 s on 32 vCPUs (AMD EPYC)."]}